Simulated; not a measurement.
{"formula": "PbAuAsO4", "space_group": "P2/c", "property": "electric field gradients and quadrupole couplings", "method": {"name": "r²SCAN", "program": "dft", "known_error": "These runs use's own PAW data, which differ from the ground state's."}, "notes": ["The gradients are for atoms at rest. Vzz is the tensor's principal value of largest size. A coupling is the size of eQVzz/h, for the isotope's tabulated quadrupole moment Q (Stone, IAEA, INDC(NDS)-0833, 2021). A site's number counts its element's sites in the structure's order.", "Spin–orbit coupling is left out, which can move the gradients at and beside Pb and Au. In our tests it moved some heavy elements' by next to nothing, and Bi's in Bi₂Se₃ by over half.", "We haven't compared a gradient at Pb with measurement, so the known error doesn't cover it.", "The remaining notes are on the crystal's structure and ground state.", "In our tests on compounds of Rh, Ir, Pd, Pt or Au with oxygen or a halogen, the gap in r²SCAN was typically 30 to 50% narrower than HSE06's, which may itself be too wide.", "With spin–orbit coupling a gap in r²SCAN is usually too narrow, so it needn't be nearer the real one than the gap without."], "caution": "Some of these results are doubtful; see the notes after them.", "values": {"sites": {"Pb": {"Vzz_1e21_V_per_m2": -21.5, "asymmetry": 0.46}, "Au": {"Vzz_1e21_V_per_m2": -29.4, "asymmetry": 0.93, "Vzz_axis": "towards a neighbouring O", "isotope": "197Au", "quadrupole_coupling_size_MHz": 389, "highest_NQR_line_MHz": 221}, "As": {"Vzz_1e21_V_per_m2": 3.24, "asymmetry": 0.99, "isotope": "75As", "quadrupole_coupling_size_MHz": 24.3, "highest_NQR_line_MHz": 14.0}, "O1": {"Vzz_1e21_V_per_m2": 12.6, "asymmetry": 0.49, "isotope": "17O", "quadrupole_coupling_size_MHz": 7.8, "highest_NQR_line_MHz": 2.24}, "O2": {"Vzz_1e21_V_per_m2": 12.4, "asymmetry": 0.89, "isotope": "17O", "quadrupole_coupling_size_MHz": 7.66, "highest_NQR_line_MHz": 2.06}}}, "structure": {"cell": {"a": 4.846, "b": 8.538, "c": 5.862, "beta": 96.03}, "sites": [["Pb", "2e", 0, 0.162, 0.25], ["Au", "2b", 0.5, 0.5, 0], ["As", "2f", 0.5, 0.8374, 0.25], ["O", "4g", 0.2454, 0.0531, 0.612], ["O", "4g", 0.3664, 0.275, 0.9533]], "relaxed_in": "r²SCAN", "starting_structure": "a calculated one from the Open Quantum Materials Database"}, "ground_state": {"method": "r²SCAN", "program": "dft", "energy_above_hull_meV_per_atom": 15, "magnetic_order": "none"}, "notes_on_the_results": {"notes": ["By Löwdin's projections in the DFT code, Au's d orbitals hold 9.57 electrons, and dxy + dx²−y² − (dxz + dyz)/2 − dz² is +0.37, with z along the axis of Vzz. These counts move charge from anions to cations, so they compare only between sites with like neighbours, and to about 0.03 electron. A positive imbalance makes Vzz more positive, but uneven p orbitals, which aren't counted, often outweigh it.", "The gradient at Au is less sure than the known error says. Those of linear gold(I) were 11 to 38% too small, and those of square-planar gold(III) up to 1.9 mm/s off, most of all where the measured one is near zero.", "Where the asymmetry is near 1, Vzz's sign and axis say little."]}, "run_times": {"this_property": ["r²SCAN single point with electric field gradients (14 atoms, 168 k-points): 19 s on 4 vCPUs (Intel Xeon).", "r²SCAN single point (14 atoms, 168 k-points): 51 s on 4 vCPUs (Intel Xeon).", "Together these used 4.7 vCPU-minutes."]}}